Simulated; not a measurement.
{"material": "amorphous Ta₉₄Al₆ oxide", "nominal_atomic_percent": {"Al": 1.74, "O": 70.93, "Ta": 27.33}, "how_its_cells_were_made": "The learned potential PET-MAD-S 1.6 cooled 6 melts of about 102 atoms (starting temperature 4100 to 4500 K) at 90 to 98 K/ps, with its pressure corrected to DFT's, to 45% of their starting temperature, and then to 300 K in a few ps. VASP, in r²SCAN+rVV10 without spin, then relaxed each glass's atoms and volume at 0 K. Springs kept the hot anions from pairing. So fast a quench leaves more disorder than a real glass has, and the composition may really crystallise or unmix.", "cells": 6, "density": {"method": "The volume that VASP's r²SCAN+rVV10 gave after the learned potential's quench.", "known_error": "It was 4% from the measured density (root mean square) in 45 oxide glasses and dense films.", "g_per_cm3": 7.32}, "thermal_conductivity": {"method": "Calculated by the harmonic theory of Allen and Feldman, in r²SCAN+rVV10 without spin, by our plane-wave PAW DFT code. That relaxed each cell's atoms again at its volume, to 0.003 eV/Å, and found its force constants by perturbation theory, at 500 eV and Γ. They were interpolated to 4×4×4 wavevectors, with the long-ranged forces of the Born charges. A mode's diffusivity sums its couplings to the others by the heat flux, and we gave that sum's delta function a Gaussian's standard deviation of 1 to 1.1 meV, which is four spacings of the lower half of the modes. The modes have Bose–Einstein statistics, and the structure is frozen at every temperature. Anharmonicity, the long free paths of sound waves, any electrons' heat and a film's interfaces are left out.", "known_error": "It usually reads low, and it failed its check on films. For about 55 bulk oxide glasses at room temperature, it gave a median 0.8 of the measured value, and 0.65 to 1.1 for eight in ten. About a quarter of those were measured as diffusivities, which we multiplied by our own heat capacities. For 19 oxide and nitride films the median was 0.8 too, but that range was 0.5 to 1.6, and it predicted the changes between one laboratory's films no better than assuming none. In–Zn and In–Ga–Zn oxides read 0.45 to 0.75, and no oxide of Hf or Zr could be checked. Other temperatures are nearly unchecked, and the cold values can be much lower still, as Si₃N₄'s was at 100 K.", "numerical_tests": "In tests on three to fourteen oxide cells each, other k-points, a higher cutoff or HSE06 moved the value at 300 K by under 2%. Twice the atoms moved Al₂O₃'s by 2%, and SiO₂'s by −1 ± 8%. VASP's force constants, with our own sum, agreed within 3% in two cells.", "cautions": ["Some of these results are doubtful; see the notes after them."], "at_300_k_w_per_m_k": 0.695, "its_standard_error_over_the_cells": 0.006, "by_cell_at_300_k_w_per_m_k": {"1": 0.691, "2": 0.707, "3": 0.696, "4": 0.715, "5": 0.685, "6": 0.677}, "thermal_diffusivity_at_300_k_mm2_per_s": 0.318, "by_temperature_w_per_m_k": {"100 K": 0.373, "150 K": 0.497, "200 K": 0.584, "250 K": 0.647, "300 K": 0.695, "400 K": 0.759, "500 K": 0.797, "600 K": 0.82}, "notes_on_the_results": {"cautions": ["In cell 5, some interpolated modes away from Γ are imaginary, and are left out."]}}, "minimum_thermal_conductivity": {"method": "Cahill and Pohl's formula, for comparison, with the speeds of sound from Voigt's averages of VASP's r²SCAN+rVV10 elastic constants. For those a learned potential proposed how the ions follow a strain.", "known_error": "For about 75 oxides and nitrides, the value at 300 K was a median 1.0 times the measured one, and 0.7 to 1.6 for eight in ten. Such cells' Young's moduli average about a fifth under the measured ones, so the speeds are probably a tenth low.", "longitudinal_and_transverse_speeds_km_per_s": [4.05, 2.23], "at_300_k_w_per_m_k": 0.76, "at_high_temperature_w_per_m_k": 0.82}, "thermodynamics": {"method": "Our harmonic sums over the same r²SCAN+rVV10 modes of our DFT code, at constant volume.", "known_error": "They weren't checked against measurements. They leave out anharmonicity, expansion, the glass transition and the configurational entropy.", "heat_capacity_j_per_g_k": {"100 K": 0.13, "150 K": 0.19, "200 K": 0.237, "250 K": 0.272, "300 K": 0.299, "400 K": 0.335, "500 K": 0.357, "600 K": 0.37}, "vibrational_entropy_at_300_k_j_per_k_and_mole_of_atoms": 20.2, "zero_point_energy_mev_per_atom": 72.6}, "vibrations": {"method": "Our sums over the same harmonic r²SCAN+rVV10 modes and Allen–Feldman diffusivities of our DFT code, with the cells pooled. A participation ratio is 1 where all atoms share a mode's energy equally.", "known_error": "They weren't checked against measurements. In four cells of various glasses, VASP's wavenumbers agreed within about 5 cm⁻¹ (root mean square). So small a cell describes the lowest band poorly, and overstates a localised mode's participation ratio.", "columns": ["per cent of the modes", "their mean diffusivity in mm²/s", "per cent of the conductivity at 300 K", "their mean participation ratio at Γ", "per cent of the infrared intensity at Γ, by the Born charges of every cell"], "by_wavenumber_per_cm": {"0 to 100": [11.0, 0.532, 24.8, 0.25, 0.7], "100 to 200": [17.7, 0.35, 25.4, 0.36, 4.5], "200 to 300": [16.1, 0.309, 19.0, 0.39, 12.8], "300 to 400": [13.9, 0.278, 13.2, 0.35, 11.5], "400 to 500": [11.5, 0.184, 6.3, 0.25, 11.2], "500 to 600": [7.3, 0.159, 2.9, 0.15, 15.2], "600 to 700": [8.3, 0.222, 3.7, 0.2, 25.7], "700 to 800": [4.7, 0.213, 1.7, 0.18, 10.3], "800 to 900": [3.8, 0.396, 1.9, 0.22, 4.9], "900 to 1000": [4.5, 0.248, 1.1, 0.17, 2.6], "1000 to 1100": [1.2, 0.077, 0.1, 0.08, 0.6]}}, "dielectric_response": {"method": "Perturbation theory in r²SCAN+rVV10 by our DFT code, on a shifted 2×2×2 mesh, with the ions' part from the harmonic modes at Γ. One soft mode can dominate that part in a cell, so these are medians over every cell.", "known_error": "These weren't themselves checked against measurements. In 356 oxide cells both constants were a median 2% above those of a method in VASP, whose static constant erred by about 25% against measured oxides. That one was 1.6 to 1.8 times too high for five of nine films with much La or Zr, and only 0.4 to 0.6 of the four highest measured constants, those of Nb₂O₅, SrTa₂O₆, LaLuO₃ and a bismuth borate.", "electronic_dielectric_constant": 4.24, "static_dielectric_constant": 19.7, "mean_born_charges_e": {"Al": 3.33, "O": -2.49, "Ta": 6.24}}, "run_times": ["r²SCAN+rVV10 relaxation, perturbation theory with a field and Allen–Feldman sums in our DFT code, 6 runs (97 to 103 atoms): 487 to 1,166 s each on 16 vCPUs (AMD EPYC)."]}